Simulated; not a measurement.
{"film": "amorphous Ga–Zn oxide (Ga:Zn = 1:2)", "defect": "one H in an oxygen vacancy", "method": "Plane-wave PAW DFT in VASP 6.6.1, with the potentials In_d, Ga_d_GW, Zn, O and H, at 450 eV, in a periodic amorphous cell of about 72 metal atoms, made self-consistent at the one k-point (¼, ¼, ¼). Each run begins with a rough one in PBEsol, which in a charged cell gives a BRMIX warning, as it starts from neutral atoms. Every run is a single point at a structure that r²SCAN relaxed in our DFT code, in a cell that a learned potential had quenched. A defect's structure is a minimum from a search about one site. It needn't be the lowest there, nor its charge the stable one. The cell has one defect for about 100 O, and a uniform background cancels any charge. Its O are matched to the perfect film's by the least movement, which also names any vacant site, and a distance from the defect is from the nearest of that site and its H. r²SCAN and LAK are meta-GGAs, and HSE06 is a screened hybrid. A hyperfine coupling, as ESR or ENDOR sees it, is between the cell's one unpaired electron and a nucleus, with the atoms at rest, scalar relativity and no spin–orbit coupling. It has an isotropic (Fermi contact) part and a dipolar one, and its principal values include both. The core's polarisation is included for O, and left out for the metals. The nuclear g-factors are 5.586 for ¹H, −0.758 for ¹⁷O, 1.231 for ¹¹⁵In, 1.344 for ⁶⁹Ga and 0.350 for ⁶⁷Zn, from PySCF's table. An atom's spin is that within its own sphere, so the atoms' spins add up to less than one, and H's small sphere holds only about 37% of a neutral H atom's. The spread is the share of the atoms over which the spin lies, by the participation ratio of their spins' sizes. The pattern's standard deviation is that in field of all the ESR lines together, resolved splittings included, from the couplings of all the cell's In, Ga and H, taken as those isotopes, over all directions, at a g of 2 and in a much greater field. It isn't one line's width, and where one nucleus gives most of it, ESR may see separate lines. In, Ga and Zn count as bonded to O within 2.65, 2.35 and 2.5 Å, and to H within 2.45, 2.2 and 2.25, and H to O within 1.3.", "film's_making": "The film is modelled by 7 cubic, periodic and stoichiometric cells of 156 atoms, with no surface and no hydrogen of their own. A learned potential cooled each from a melt, at 30 K/ps from 1,900 to 700 K, at no pressure. Most compositions were cooled more slowly, but those like this one then tend to crystallise. 1 more of this film's cells was dropped for beginning to crystallise. r²SCAN relaxed the cells to zero pressure, though a cube keeps a shear stress of about 1 GPa, and aged them: it put a vacancy (neutral, and +2) or a proton at each O, or a hydride beside each metal atom, relaxed, undid that and relaxed again, and kept any form that was over 0.04 eV lower with no O–O or metal–metal bond. A wider search can still find lower ones. A sputtered or ALD film isn't made so, and its structure may differ.", "known_errors": "Such a form is almost never the stable one, and many sites have none. Of about 2,100, 99% lay over the mean of the two neighbouring charges in HSE06, and a neutral H atom by 1.7 to 3.2 eV. In eight small radicals in r²SCAN, each element's largest principal values were on average within 3% of those of PySCF with all electrons. In another, whose spin lies in a p orbital of O, r²SCAN's isotropic part there was 50% too large, and HSE06's 4%. At a Zn with spin in its d shell, the core's term that is left out can exceed the isotropic coupling. In six defects' cells in r²SCAN, four k-points moved the largest isotropic coupling by at most 3%, though in three the gap closed, so a larger cell, which wasn't tried, might not hold the electron so. LAK's and HSE06's values are at r²SCAN's structure, and would differ at their own. No second code has repeated a film.", "lab_check": "Against the largest principal values at ten nuclei, of interstitial Zn in ZnSe, H in CaF₂, muonium in MgO and the radicals ZnH, GaO and InO, HSE06's median miss was 5%, with eight within 30%, which passes our bars of 15% and three quarters. r²SCAN's was 5%, and LAK's 6%. But the only Ga and In among them, in GaO and InO, were 46 and 68% too small in HSE06, 30 and 44% in r²SCAN, and 10 and 12% in LAK. We found no measured coupling of a vacancy, or in a film.", "series": "Hyperfine couplings: single H atoms in oxygen vacancies in amorphous Ga–Zn oxide (Ga:Zn = 1:2)", "cell": {"name": "cell 6, site 126, from a later search", "atoms_with_no_defect": "Ga24 Zn48 O84", "side_Å": 12.54, "film's_density_g/cm³": 5.14}, "charge": "0", "hydrogen_is": "H on metal", "metals_about_the_vacant_site_in_the_perfect_film": "GaZn3", "atoms_within_4_Å_of_the_defect_or_described_below,_by_their_numbers_in_this_cell,_xyz_in_Å": "the vacant site: 0.83 1.87 -0.65; H 155: 0.00 0.00 0.00; Zn 68: -0.23 -1.16 1.18; Zn 59: 1.53 -0.47 -0.53; Ga 13: 2.19 2.54 -1.44; Zn 62: -0.89 2.58 -1.56; O 101: 2.95 0.98 -0.55; Zn 63: 0.23 2.97 1.45; O 120: -1.41 0.83 -2.01; O 136: -1.32 3.21 0.18; O 132: 1.65 -1.91 0.92; O 153: 0.25 3.82 -2.49; O 116: 1.78 2.04 2.04; O 109: -2.92 0.47 0.69; O 84: 0.00 -0.40 3.04; Ga 2: -2.89 0.15 -1.10; O 103: 2.98 4.14 -0.95; O 112: 2.64 2.09 -3.22; O 81: -1.81 -2.21 1.39; O 111: 1.93 -0.95 -2.35; Zn 27: 3.53 1.66 1.23; Zn 57: 1.86 0.23 3.04; Zn 39: 0.97 2.99 -4.07; O 105: 0.49 4.96 1.39; Zn 25: -2.63 2.27 1.36; O 148: -3.02 -1.71 -1.41; Zn 52: -3.18 -0.91 2.02; Zn 30: -1.00 0.18 -3.75; Zn 38: 2.21 5.34 0.46; O 113: 0.18 -3.48 -1.83; O 118: -1.18 2.51 2.81; Zn 31: -1.60 -2.77 -2.32; Ga 6: 0.99 -2.31 -3.07; Zn 71: 3.00 0.17 -3.55; Ga 1: -1.24 0.87 3.70; Ga 22: -0.19 5.60 -2.62; Zn 42: 4.86 3.98 -0.77; Zn 66: 4.40 -0.22 -1.13", "about_this_form": ["In r²SCAN this form's highest filled level lies over the conduction edge or within 0.3 eV of it, so in a larger cell the band may take its electrons."], "electrons": "one more than O²⁻, OH⁻, H⁻ and H₂ need", "spin's_spread": {"r²SCAN": 0.038, "LAK": 0.036, "HSE06": 0.031}, "atom_with_the_most_spin_in_its_sphere": {"r²SCAN": "Ga 13", "LAK": "Ga 13", "HSE06": "Ga 13"}, "nuclei,_which_are_any_H_and_the_atoms_with_the_most_spin_or_contact_density": [{"nucleus": "¹H of atom 155", "neighbours_(and_how_many_O_each_metal_has)": "Zn at 1.67 Å (3 O), Zn at 1.68 Å (3 O); nearest O at 2.59 and 2.68 Å", "spin_in_s,_p_and_d": {"r²SCAN": "0.005 0.000 0.000", "LAK": "0.004 0.000 0.000", "HSE06": "0.003 0.000 0.000"}, "isotropic_coupling_MHz": {"r²SCAN": 18.3, "LAK": 16.9, "HSE06": 13.5}, "principal_values_MHz": {"r²SCAN": [16.4, 16.6, 22.0], "LAK": [15.0, 15.1, 20.5], "HSE06": [11.2, 11.4, 17.7]}}, {"nucleus": "⁶⁹Ga of atom 13", "neighbours": "O at 1.86, 1.88 and 1.95 Å; nearest metal Zn at 2.93 Å", "from_the_defect_Å": 1.71, "in_the_perfect_film": "O at 1.84, 1.85, 1.87 and 1.90 Å; nearest metal Zn at 2.79 Å", "moved_from_there_Å": 0.15, "spin_in_s,_p_and_d": {"r²SCAN": "0.141 0.096 0.003", "LAK": "0.149 0.098 0.001", "HSE06": "0.151 0.100 0.006"}, "isotropic_coupling_MHz": {"r²SCAN": 2796, "LAK": 2978, "HSE06": 2955}, "principal_values_MHz": {"r²SCAN": [2735, 2737, 2916], "LAK": [2910, 2913, 3110], "HSE06": [2890, 2891, 3083]}}, {"nucleus": "¹⁷O of atom 101", "neighbours_(and_how_many_O_each_metal_has)": "Ga at 1.95 Å (3 O), Zn at 1.97 Å (4 O), Zn at 1.99 Å (4 O), Zn at 2.03 Å (3 O)", "from_the_defect_Å": 2.3, "in_the_perfect_film": "Ga at 1.90 Å (4 O), Zn at 1.91 Å (4 O), Zn at 1.97 Å (4 O), Zn at 2.12 Å (4 O)", "moved_from_there_Å": 0.45, "spin_in_s,_p_and_d": {"r²SCAN": "0.011 0.045 0.000", "LAK": "0.010 0.050 0.000", "HSE06": "0.012 0.046 0.000"}, "isotropic_coupling_MHz": {"r²SCAN": -99, "LAK": -99, "HSE06": -105}, "principal_values_MHz": {"r²SCAN": [-90, -90, -118], "LAK": [-90, -90, -117], "HSE06": [-95, -95, -124]}}, {"nucleus": "¹⁷O of atom 153", "neighbours_(and_how_many_O_each_metal_has)": "Ga at 1.84 Å (4 O), Zn at 1.92 Å (3 O), Zn at 1.93 Å (4 O)", "from_the_defect_Å": 2.74, "in_the_perfect_film": "Ga at 1.82 Å (4 O), Zn at 1.91 Å (4 O), Zn at 1.97 Å (4 O)", "moved_from_there_Å": 0.08, "spin_in_s,_p_and_d": {"r²SCAN": "0.012 0.043 0.000", "LAK": "0.012 0.047 0.000", "HSE06": "0.013 0.041 0.000"}, "isotropic_coupling_MHz": {"r²SCAN": -115, "LAK": -116, "HSE06": -119}, "principal_values_MHz": {"r²SCAN": [-106, -106, -132], "LAK": [-107, -108, -133], "HSE06": [-110, -110, -136]}}, {"nucleus": "⁶⁷Zn of atom 62", "neighbours": "O at 1.88, 1.90 and 1.92 Å; nearest metal Ga at 3.08 Å", "from_the_defect_Å": 2.07, "in_the_perfect_film": "O at 1.92, 1.93, 1.97 and 2.02 Å; nearest metal Zn at 2.93 Å", "moved_from_there_Å": 0.05, "spin_in_s,_p_and_d": {"r²SCAN": "0.002 0.004 0.011", "LAK": "0.000 0.004 0.012", "HSE06": "0.003 0.006 0.010"}, "isotropic_coupling_MHz": {"r²SCAN": 7.6, "LAK": 1.7, "HSE06": 10.2}, "principal_values_MHz": {"r²SCAN": [4.3, 6.1, 12.3], "LAK": [0.0, -1.8, 7.0], "HSE06": [7.0, 8.5, 15.1]}}, {"nucleus": "⁶⁹Ga of atom 22", "neighbours": "O at 1.83, 1.84, 1.89 and 1.91 Å; nearest metal Zn at 3.09 Å", "from_the_defect_Å": 4.34, "in_the_perfect_film": "O at 1.82, 1.83, 1.90 and 1.92 Å; nearest metal Zn at 3.07 Å", "moved_from_there_Å": 0.07, "spin_in_s,_p_and_d": {"r²SCAN": "0.007 0.004 0.001", "LAK": "0.006 0.004 0.001", "HSE06": "0.006 0.004 0.001"}, "isotropic_coupling_MHz": {"r²SCAN": 130, "LAK": 119, "HSE06": 117}, "principal_values_MHz": {"r²SCAN": [127, 127, 137], "LAK": [116, 116, 126], "HSE06": [113, 113, 123]}}, {"nucleus": "⁶⁷Zn of atom 66", "neighbours": "O at 1.94, 1.97, 1.99 and 2.02 Å; nearest metal Zn at 2.72 Å", "from_the_defect_Å": 4.17, "in_the_perfect_film": "O at 1.91, 1.92, 1.99 and 2.03 Å; nearest metal Zn at 2.67 Å", "moved_from_there_Å": 0.09, "spin_in_s,_p_and_d": {"r²SCAN": "0.006 0.004 0.001", "LAK": "0.006 0.004 0.001", "HSE06": "0.006 0.004 0.001"}, "isotropic_coupling_MHz": {"r²SCAN": 28.6, "LAK": 26.3, "HSE06": 25.9}, "principal_values_MHz": {"r²SCAN": [27.5, 27.9, 30.3], "LAK": [25.2, 25.6, 28.1], "HSE06": [24.9, 25.2, 27.7]}}, {"nucleus": "⁶⁷Zn of atom 42", "neighbours": "O at 1.89, 1.90 and 1.99 Å; nearest metal Ga at 3.02 Å", "from_the_defect_Å": 4.55, "in_the_perfect_film": "O at 1.89, 1.90 and 1.96 Å; nearest metal Ga at 3.01 Å", "moved_from_there_Å": 0.04, "spin_in_s,_p_and_d": {"r²SCAN": "0.007 0.002 0.000", "LAK": "0.006 0.002 0.001", "HSE06": "0.006 0.002 0.000"}, "isotropic_coupling_MHz": {"r²SCAN": 31.3, "LAK": 28.5, "HSE06": 26.8}, "principal_values_MHz": {"r²SCAN": [30.7, 31.1, 32.2], "LAK": [27.8, 28.2, 29.4], "HSE06": [26.2, 26.5, 27.6]}}], "ESR_pattern's_standard_deviation_mT": {"whole": {"r²SCAN": 111.9, "LAK": 119.1, "HSE06": 118.2}, "without_the_nucleus_that_adds_most": {"r²SCAN": 5.4, "LAK": 4.9, "HSE06": 4.7}}, "run_times": ["r²SCAN single point with spin, and hyperfine couplings, in VASP (156 atoms): 945 s on 16 vCPUs (AMD EPYC).", "LAK single point with spin, and hyperfine couplings, in VASP (156 atoms): 1,384 s on 16 vCPUs (Intel Xeon).", "HSE06 single point with spin, and hyperfine couplings, in VASP (156 atoms): 2,975 s on 32 vCPUs (Intel Xeon)."]}